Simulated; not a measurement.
{"material": "amorphous Ge₁₉In₁₆As₅Se₆₀", "family": "selector and phase-change alloys", "design": {"base": "Se", "second": "As", "second_percent": 5, "third": "In", "third_percent": 16, "fourth": "Ge", "fourth_percent": 19}, "nominal_atomic_percent": {"As": 5.0, "Ge": 19.0, "In": 16.0, "Se": 60.0}, "method": "One cell of this glass, which learned potentials quenched from the melt and DFT then relaxed. One cell's values scatter about the glass's. The melts were cooled under a load, which was chosen to bring six trial glasses near their measured densities. So fast a quench leaves more disorder than a real glass has, and the composition may really crystallise or unmix. VASP then calculated the cells in r²SCAN+rVV10 at one k-point, without spin. A learned potential proposes how the ions follow a strain or a field, and directions in which it slides are pinned. That can leave one cell's modulus a fifth too high. The moduli are Voigt's averages, an upper bound. Neighbours are counted within 0.4 Å of the sum of their covalent radii but not across four-membered rings, and their means are over the atoms. The mean bond length averages each kind of bond's median. The formation energy is from the elements' crystals and molecules, with no correction. The electrons' responses are plain r²SCAN's. The spectrum is of independent electrons on a finer mesh, with the empty bands raised by HSE06's shift. Tauc's line is fitted where α is 100,000 to 400,000 per cm. The index is at 1550 nm, from that spectrum alone. The index leaves out the defects' absorption, below the Tauc gap or under 0.25 eV in r²SCAN. A nearly gapless cell's index can be a fifth from the others'.", "check_against_measurements": {"summary": "Against measurements on chalcogenide films and glasses, this method's mean error, and its root-mean-square error in a change, were: density 3% low and 4% (32 cases, and 1 with no value); Young's modulus 14% low and 20% (32 cases); index 7% high and 11% (18 cases); dielectric constant κ 4% high and 24% (8 cases, and 2 with no value); Tauc gap 22% low and 29% (27 cases). Over amorphous materials of all sorts, they were 1% high and 2% for 50 bond lengths, and 1% high and 13% for 53 coordination numbers. Between like materials the Tauc gap did no better than predicting no change. There were too few cases to judge dielectric constant κ. No formation energy or thermal conductivity was compared.", "properties": {"density": {"bar": "met", "least_change_taken_as_resolved": "10%"}, "Young's modulus": {"bar": "missed, with an error in a change of 20%, against a bar of 13% and 44% for predicting no change", "least_change_taken_as_resolved": "22%"}, "refractive index": {"bar": "missed, with an error in a change of 11%, against a bar of 3.5% and 22% for predicting no change", "least_change_taken_as_resolved": "13%"}, "mean bond length": {"bar": "missed, with an error in a change of 2.7% among films, against a bar of 2% and 22% for predicting no change", "least_change_taken_as_resolved": "4%"}, "mean coordination number": {"bar": "missed, with an error in a change of 13% (15% among films), against a bar of 10% and 69% for predicting no change", "least_change_taken_as_resolved": "17%"}}, "failed": {"Tauc gap, between like materials": "an error in a change of 29%, against a bar of 9% and 24% for predicting no change"}}, "atoms_in_the_cell": {"As": 5, "Ge": 19, "In": 15, "Se": 59}, "density_g_per_cm3": 4.759, "youngs_modulus_gpa": 21.27, "mean_coordination": 3.102, "mean_bond_length_angstrom": 2.534, "formation_energy_ev_per_atom": -0.322, "static_dielectric_constant": 13.749, "refractive_index": 2.713, "tauc_gap_ev": 1.545, "bulk_modulus_gpa": 15.259, "shear_modulus_gpa": 8.389, "electronic_dielectric_constant": 7.035, "hse06_gap_between_levels_at_gamma_ev": 1.308, "failures": [], "structure_from_the_learned_potential": {"cubic_cell_side_angstrom": 14.039, "positions_angstrom": {"As": [[1.863, 13.916, 3.643], [0.27, 13.075, 5.43], [6.221, 9.222, 5.155], [1.627, 5.546, 9.57], [1.477, 0.657, 6.934]], "Ge": [[12.044, 2.204, 12.348], [13.966, 6.463, 2.71], [11.988, 13.396, 4.534], [3.722, 5.453, 10.907], [12.342, 9.673, 9.576], [6.68, 7.131, 9.802], [3.812, 12.547, 8.82], [1.695, 10.426, 11.041], [9.007, 4.118, 13.671], [6.127, 7.512, 3.385], [4.78, 4.699, 7.825], [8.544, 6.968, 0.544], [11.864, 7.557, 6.764], [1.49, 3.155, 12.173], [3.062, 13.659, 12.139], [11.186, 4.134, 8.012], [8.512, 4.301, 7.878], [8.979, 9.571, 7.501], [5.286, 13.256, 13.092]], "In": [[8.503, 12.619, 4.224], [6.446, 0.842, 1.748], [9.543, 1.428, 5.99], [9.039, 10.06, 11.787], [6.267, 1.038, 7.537], [11.88, 3.583, 4.638], [3.007, 7.888, 3.553], [9.125, 0.212, 13.271], [7.688, 3.997, 3.063], [0.496, 8.916, 0.309], [6.359, 10.774, 1.184], [13.691, 12.302, 1.351], [12.221, 12.852, 11.85], [13.399, 9.693, 3.988], [10.528, 6.492, 10.424]], "Se": [[7.51, 9.399, 9.706], [10.282, 12.819, 6.121], [12.274, 4.681, 10.059], [12.744, 0.982, 10.496], [1.197, 8.299, 11.876], [11.408, 8.659, 11.567], [7.691, 10.307, 3.533], [1.749, 1.935, 4.926], [9.823, 7.245, 7.913], [3.125, 4.637, 13.026], [9.249, 4.041, 5.193], [9.61, 12.574, 11.29], [11.675, 0.546, 14.029], [0.223, 0.613, 2.128], [5.334, 3.089, 6.246], [11.676, 11.659, 2.976], [13.343, 4.214, 2.624], [3.375, 10.262, 9.346], [13.843, 11.509, 9.939], [3.461, 13.333, 6.592], [6.063, 13.075, 9.186], [1.366, 10.53, 2.269], [2.268, 11.593, 12.998], [10.736, 10.951, 8.53], [4.642, 5.898, 4.16], [1.885, 6.765, 1.39], [10.975, 1.238, 3.537], [2.529, 5.392, 7.385], [9.317, 2.719, 1.467], [0.308, 10.926, 6.206], [4.019, 9.995, 4.756], [5.211, 8.365, 1.366], [8.39, 6.65, 2.967], [12.579, 10.922, 13.564], [11.086, 8.802, 5.01], [5.143, 3.793, 9.958], [1.838, 1.16, 13.413], [10.544, 5.923, 13.806], [6.025, 6.76, 7.563], [5.408, 3.014, 2.555], [6.645, 1.175, 13.004], [12.461, 8.03, 1.726], [9.7, 2.741, 11.821], [0.671, 7.379, 4.789], [4.596, 12.928, 1.383], [8.627, 1.798, 8.479], [6.953, 5.397, 13.78], [4.908, 7.468, 11.324], [6.221, 11.167, 12.6], [8.361, 13.052, 1.546], [12.111, 2.136, 6.947], [1.396, 3.161, 9.817], [13.476, 3.892, 13.195], [12.721, 5.365, 6.515], [8.835, 9.298, 0.275], [13.613, 8.217, 8.255], [8.184, 5.392, 10.504], [7.071, 0.546, 4.958], [2.337, 13.999, 9.947]]}}, "structure_relaxed_by_dft": {"cubic_cell_side_angstrom": 14.16, "positions_angstrom": {"As": [[2.063, 0.099, 3.576], [0.433, 13.205, 5.232], [6.286, 9.277, 4.958], [1.729, 5.626, 9.725], [1.541, 0.473, 6.899]], "Ge": [[12.25, 2.121, 12.546], [13.976, 6.507, 2.835], [11.871, 13.277, 5.523], [3.862, 5.46, 10.982], [12.545, 9.764, 9.559], [6.785, 7.269, 9.805], [3.954, 12.713, 8.995], [1.764, 10.568, 11.261], [9.266, 4.028, 13.793], [6.075, 7.578, 3.171], [4.828, 4.777, 7.831], [8.593, 6.948, 0.29], [12.158, 7.379, 7.011], [1.524, 3.215, 12.333], [3.08, 13.857, 12.234], [11.231, 4.117, 8.159], [8.594, 4.482, 7.89], [9.601, 9.66, 7.021], [5.343, 13.459, 13.106]], "In": [[8.502, 12.86, 4.09], [6.531, 0.935, 1.734], [9.391, 1.444, 6.079], [9.105, 10.109, 11.634], [6.048, 1.019, 7.384], [11.923, 3.355, 4.745], [2.969, 8.042, 3.402], [9.223, 0.181, 13.253], [7.86, 4.06, 3.03], [0.298, 9.076, 0.416], [6.141, 10.962, 1.166], [13.486, 12.431, 1.81], [12.404, 12.865, 12.086], [13.608, 9.81, 4.247], [10.636, 6.525, 10.705]], "Se": [[7.62, 9.481, 9.57], [9.419, 12.797, 6.474], [12.334, 4.674, 10.215], [13.043, 0.887, 10.742], [1.303, 8.462, 12.171], [11.547, 8.845, 11.595], [7.661, 10.479, 3.326], [1.823, 1.991, 5.083], [10.091, 7.37, 8.127], [3.203, 4.703, 13.119], [9.357, 4.152, 5.194], [9.815, 12.636, 11.291], [11.741, 0.48, 0.044], [0.204, 0.657, 2.179], [5.339, 3.25, 6.158], [11.67, 11.66, 3.574], [13.474, 4.208, 2.819], [3.499, 10.434, 9.606], [14.009, 11.584, 10.131], [3.711, 13.437, 6.711], [6.19, 13.323, 9.299], [1.284, 10.641, 2.337], [2.221, 11.831, 13.181], [11.111, 11.113, 8.33], [4.596, 5.98, 3.988], [1.67, 6.786, 1.362], [10.978, 0.917, 3.927], [2.535, 5.419, 7.509], [9.626, 2.774, 1.552], [0.8, 11.076, 6.152], [4.07, 10.047, 4.795], [5.009, 8.516, 1.25], [8.381, 6.784, 2.745], [12.528, 11.052, 13.97], [11.349, 8.603, 5.204], [5.235, 3.811, 9.941], [1.852, 1.214, 13.552], [10.691, 5.982, 13.78], [6.018, 6.874, 7.589], [5.553, 3.22, 2.334], [6.755, 1.219, 13.005], [12.448, 8.103, 1.925], [9.917, 2.663, 11.909], [0.742, 7.427, 4.865], [4.589, 13.22, 1.285], [8.365, 1.977, 8.482], [7.158, 5.19, 13.733], [5.049, 7.48, 11.417], [6.285, 11.342, 12.709], [8.396, 13.223, 1.431], [12.013, 2.03, 7.169], [1.413, 3.232, 9.982], [13.616, 3.851, 13.428], [12.918, 5.175, 6.688], [8.547, 9.248, 14.081], [13.901, 8.254, 8.381], [8.247, 5.479, 10.479], [6.946, 0.693, 4.729], [2.41, 0.036, 10.019]]}}, "run_times": ["melt and quench on a learned NEP in LAMMPS, and an anneal on PET-MAD-S 1.6, 6 runs (98 to 102 atoms): 917 to 1,437 s each on 4 vCPUs (AMD EPYC).", "r²SCAN+rVV10 relaxation in VASP, 6 runs (98 to 102 atoms): 378 to 1,406 s each on 16 vCPUs (AMD EPYC, Intel Xeon).", "r²SCAN response to a field in VASP, 4 runs (98 to 102 atoms): 1,190 to 2,074 s each on 16 vCPUs (AMD EPYC).", "r²SCAN+rVV10 force constants in VASP, 4 runs (98 to 102 atoms): 348 to 675 s each on 16 vCPUs (AMD EPYC).", "r²SCAN+rVV10 elastic constants in VASP, 6 runs (98 to 102 atoms): 698 to 1,066 s each on 16 vCPUs (AMD EPYC).", "HSE06 levels in VASP, 4 runs (98 to 102 atoms): 183 to 258 s each on 16 vCPUs (AMD EPYC, Intel Xeon).", "r²SCAN optical spectrum in VASP, 4 runs (98 to 102 atoms): 306 to 493 s each on 16 vCPUs (AMD EPYC, Intel Xeon)."]}